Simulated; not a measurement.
{"series": "Exchange of hydroxide, oxide or water for C₃H₄O₄, to give M(VI) with 2 × malonate, at a net charge of −2", "what_changes": "the element M", "about": "These values are gathered from the members' own records, and the series may have further members that aren't given here. A pair of members is compared in the methods that have both. The methods disagree on it if two put it in opposite orders, each by more than any stated margin, and it's otherwise too close to tell if one is within that margin. Signs are counted likewise. A percentage is null where the mean size is within the margin. Agreement between methods doesn't show that they're right.", "quantities": [{"quantity": "log₁₀ K of exchange, with 12 outer waters", "methods_and_checks": ["Single points in def2-TZVPD and SMD water, with any CCSD(T) in a local approximation (DLPNO) and near its basis limit, on B3LYP-D4's structures and vibrations of the lowest forms that a learned potential proposed, at 25 °C. Any CCSD(T) has ωB97M-V's outer waters. All methods share their arrangements, which scatter by about 6 kJ/mol a solute, so small differences between members may be chance. We found too few measured constants of this sort to check it. As a rough guide, this is the check of our binding constants. Against 553 binding constants that were measured, or follow from measured constants, ωB97M-V's values with 12 outer waters were 2.5 powers of ten off on average (50% of their mean size), with a mean error of +1.8."], "members": [{"member": "Mo", "note": "[MoO₃(C₃H₂O₄)(H₂O)]²⁻ + C₃H₄O₄ ⇌ [MoO₂(C₃H₂O₄)(C₃H₃O₄)(OH)]²⁻ + H₂O.", "ωB97M-V": -2.2, "PBE0-D3(BJ)": -2.2, "r²SCAN-D4": -3.6}, {"member": "W", "note": "[WO₂(C₃H₂O₄)(OH)₂]²⁻ + C₃H₄O₄ ⇌ [WO₂(C₃H₂O₄)₂]²⁻ + 2 H₂O.", "ωB97M-V": 2.1, "PBE0-D3(BJ)": 1.3, "r²SCAN-D4": 0.1}], "agreement": {"margin": 0.5, "all methods": {"on_each_member's_sign": {"agree": 1, "disagree": 0, "too_close_to_tell": 1}, "on_each_pair's_order": {"agree": 1, "disagree": 0}}, "PBE0-D3(BJ) against ωB97M-V": {"on_each_member's_sign": {"agree": 2, "disagree": 0}, "on_each_pair's_order": {"agree": 1, "disagree": 0}, "mean_difference": -0.4, "mean_absolute_difference_as_percent_of_the_mean_size": 18.6, "mean_absolute_difference_in_changes_between_members_as_percent_of_their_mean_size": 18.6}, "r²SCAN-D4 against ωB97M-V": {"on_each_member's_sign": {"agree": 1, "disagree": 0, "too_close_to_tell": 1}, "on_each_pair's_order": {"agree": 1, "disagree": 0}, "mean_difference": -1.7, "mean_absolute_difference_as_percent_of_the_mean_size": 79.1, "mean_absolute_difference_in_changes_between_members_as_percent_of_their_mean_size": 14.0}}}, {"quantity": "log₁₀ K of exchange, with no outer waters", "methods_and_checks": ["Single points in def2-TZVPD and SMD water, with any CCSD(T) in a local approximation (DLPNO) and near its basis limit, on B3LYP-D4's structures and vibrations of the lowest forms that a learned potential proposed, at 25 °C. Each species' form was chosen by ωB97M-V, allowing for outer waters, and so needn't be its lowest without them, or in another method. We found too few measured constants of this sort to check it. As a rough guide, this is the check of our binding constants. Against 553 binding constants that were measured, or follow from measured constants, ωB97M-V's values with no outer waters were 9.3 powers of ten off on average (185% of their mean size), with a mean error of +9.3."], "members": [{"member": "Mo", "note": "[MoO₃(C₃H₂O₄)(H₂O)]²⁻ + C₃H₄O₄ ⇌ [MoO₂(C₃H₂O₄)(C₃H₃O₄)(OH)]²⁻ + H₂O.", "ωB97M-V": 5.1, "PBE0-D3(BJ)": 6.2, "r²SCAN-D4": 6.3, "LC-ωPBE-D3(BJ)": 6.1}, {"member": "W", "note": "[WO₂(C₃H₂O₄)(OH)₂]²⁻ + C₃H₄O₄ ⇌ [WO₂(C₃H₂O₄)₂]²⁻ + 2 H₂O.", "ωB97M-V": 6.1, "PBE0-D3(BJ)": 6.7, "r²SCAN-D4": 6.3, "LC-ωPBE-D3(BJ)": 6.9}], "agreement": {"margin": 0.5, "all methods": {"on_each_member's_sign": {"agree": 2, "disagree": 0}, "on_each_pair's_order": {"agree": 0, "disagree": 0, "too_close_to_tell": 1}}, "PBE0-D3(BJ) against ωB97M-V": {"on_each_member's_sign": {"agree": 2, "disagree": 0}, "on_each_pair's_order": {"agree": 0, "disagree": 0, "too_close_to_tell": 1}, "mean_difference": 0.85, "mean_absolute_difference_as_percent_of_the_mean_size": 15.2, "mean_absolute_difference_in_changes_between_members_as_percent_of_their_mean_size": 50.0}, "r²SCAN-D4 against ωB97M-V": {"on_each_member's_sign": {"agree": 2, "disagree": 0}, "on_each_pair's_order": {"agree": 0, "disagree": 0, "too_close_to_tell": 1}, "mean_difference": 0.7, "mean_absolute_difference_as_percent_of_the_mean_size": 12.5, "mean_absolute_difference_in_changes_between_members_as_percent_of_their_mean_size": 100.0}, "LC-ωPBE-D3(BJ) against ωB97M-V": {"on_each_member's_sign": {"agree": 2, "disagree": 0}, "on_each_pair's_order": {"agree": 1, "disagree": 0}, "mean_difference": 0.9, "mean_absolute_difference_as_percent_of_the_mean_size": 16.1, "mean_absolute_difference_in_changes_between_members_as_percent_of_their_mean_size": 20.0}}}, {"quantity": "the product's shortest bond from the centre to that ligand, in Å", "methods_and_checks": ["B3LYP-D4 in C-PCM water, with no outer waters. Each species' form was chosen by ωB97M-V, allowing for outer waters, and so needn't be its lowest without them, or in another method."], "members": [{"member": "Mo", "note": "In [MoO₂(C₃H₂O₄)(C₃H₃O₄)(OH)]²⁻.", "B3LYP-D4": 2.053}, {"member": "W", "note": "In [WO₂(C₃H₂O₄)₂]²⁻.", "B3LYP-D4": 2.003}]}]}